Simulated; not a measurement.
{"subject": "Diffusion of one Ir adatom at a B step (with a triangular microfacet), with Sb in every second site of its edge, of Ir(111)", "series": ["Ir adatoms at a B step (with a triangular microfacet) of Ir(111), with a solute in its edge, in which the solute changes"], "substrate": "The cell has Ir₉₄Sb₂ and one adatom, in 10.84 × 12.72 Å at 90°, and is 24.9 Å high. It was cut from the fcc crystal (a = 3.834 Å in r²SCAN+rVV10), with close-packed rows along x, and its lowest 48 atoms are held. The slab is the vicinal (3 3 2) face, whose straight steps have no kinks and lie only five or six rows apart. The added element's arrangement is a chosen model, and wasn't compared with others, such as mixed, clustered or misfitted ones. The clean slab was relaxed in each semilocal method, also from one random shake, which found nothing lower by over 0.02 eV. No other reconstruction was tried, whatever the real face does.", "method": {"r²SCAN+rVV10": "Plane-wave PAW in the DFT code, with a cutoff of 570 eV (the middle of a smooth one), 3 × 3 k-points centred on Γ, Gaussian smearing of 0.15 eV extrapolated to zero, and a dipole correction. Spin is collinear, with a free moment. Each site and saddle is converged to 0.03 eV/Å on DFT's own forces, and each saddle's DFT curvature along its path is negative or nearly zero, unless a doubt says otherwise. Forces had an SCF tolerance of 1e-6 eV an atom, which is looser than the default. Each energy had the default, and the program's search for lower electronic states.", "PBEsol": "Converged in the same way at its own lattice constant (-0.1%), with a cutoff of 420 eV. Its points began at r²SCAN+rVV10's, and it had no search of its own for other sites or paths.", "RPBE": "Converged in the same way at its own lattice constant (+1.4%), with a cutoff of 420 eV. r²SCAN+rVV10's points didn't give its barriers, so it had a search of its own, from those paths.", "search": "The learned potential PET-MAD-S v1.6.0 and then PET-OMAD-S v1.0.0, corrected to this case's 55 r²SCAN+rVV10 points, proposed the structures. From 21 unlike places it found 9 sites and traced 10 paths between sites, and 3 exchanges with one surface atom, of which DFT followed the lowest if it came within about 0.6 eV of the hops. Every energy here is DFT's, but which sites a saddle joins, and the stability of each point in other directions, rest on that corrected potential.", "left_out": "The energies have no zero-point or thermal part, and no spin–orbit coupling. The cell is neutral, and the surface has no defects but those named."}, "known_errors": ["Against 5 measured barriers along steps, r²SCAN+rVV10's median error is 35% (0.27 eV), and against 10 measured Ehrlich–Schwoebel barriers it is 0.15 eV (120% of their mean size), with 0.68 eV the worst. PBEsol's are 39% and 136%, and RPBE's 30% and 98%. Always guessing the median measured value would err by 18% and 0.05 eV (44%), so both miss our marks. It was noticed afterwards that one measured descent probably counts from a trap at the step's brink. Counted so, r²SCAN+rVV10's median error falls to 0.10 eV (85%), which still misses. Real steps have kinks, at which descent can be easier. On flat faces, mostly of metals, r²SCAN+rVV10's barriers have a median error of 26% against 87 measurements, which misses our mark of 20%.", "Against 26 measured adsorption energies of metal atoms, nearly all on metals, r²SCAN+rVV10's median error is 26% (0.53 eV; always guessing the measured median gives 15%), and it binds too strongly in 21. That misses our mark of 10%.", "A harder search from other starts, begun on another potential, was made for 7 random cases of this sort (1 slower one had not ended, and may do worse). It changed none of 27 barriers by over 0.03 eV, and 1 more had a value in only one of the searches. Rearranged structures are only met by chance, and it met one over 0.1 eV below the usual search's lowest in none of those cases.", "In 4 random cases at steps, one more layer with a finer k-mesh and more vacuum changed barriers by a mean of 0.02 eV (4% of their mean size) and at most 0.05 eV, and adsorption energies by a mean of 0.01 eV (1% or less of their mean size) and at most 0.01 eV. It changed one case's Ehrlich–Schwoebel barriers by more, from +0.09 to -0.06 eV by a hop, and from -0.07 to -0.16 by exchange. Wider terraces weren't tried. "], "meanings": "An adsorption energy is from the clean slab and the free atom, and is negative where the atom binds. The terrace's hop runs along the step, between the first and second rows behind the edge's own. A barrier for descending counts from the lowest site at the brink, or from the terrace's if the brink has none. An Ehrlich–Schwoebel barrier is the descent's saddle less that of the terrace's hop. In an exchange the adatom takes the place of an atom of the edge, and pushes it out to the step's foot. Exchange on the terrace and along the foot isn't covered, though on some (100) faces it is the terrace's easier move.", "doubts": ["Some of these results are doubtful; see the notes after them."], "energies_eV": {"barrier for hopping on the terrace": {"r²SCAN+rVV10": 0.325, "PBEsol": 0.33, "RPBE": 0.319}, "barrier for hopping along the step's foot": {"r²SCAN+rVV10": 0.867, "PBEsol": 0.861, "RPBE": 0.739}, "barrier for descending by a hop": {"r²SCAN+rVV10": 1.079, "PBEsol": 1.119, "RPBE": 0.952}, "Ehrlich–Schwoebel barrier, by a hop": {"r²SCAN+rVV10": 0.798, "PBEsol": 0.739, "RPBE": 0.589}, "barrier for descending by exchange": {"r²SCAN+rVV10": 0.489, "PBEsol": 0.516, "RPBE": 0.53}, "Ehrlich–Schwoebel barrier, by exchange": {"r²SCAN+rVV10": 0.208, "PBEsol": 0.136, "RPBE": 0.168}, "adsorption energy at the step's foot": {"r²SCAN+rVV10": -6.233, "PBEsol": -6.987, "RPBE": -5.323}, "adsorption energy in the rearranged structure": {"r²SCAN+rVV10": -7.931}}, "agreement_between_methods": ["The barrier for hopping along the step's foot spans 0.128 eV among these 3 methods, or 16% of their mean size.", "The adsorption energy at the step's foot spans 1.664 eV among these 3 methods, or 27% of their mean size.", "Of descent by a hop and descent by exchange, descent by exchange is lower in r²SCAN+rVV10, PBEsol and RPBE.", "They agree on the sign of each energy that more than one of them gives."], "rates_per_second": {"about": "At 25, 100, 250 and 400 °C, for crossing one copy of that saddle from the site that its barrier counts from, by transition-state theory with no tunnelling or recrossing. Every method takes r²SCAN+rVV10's prefactors, which treat the adatom alone, on a held slab, as a quantum harmonic oscillator. The prefactors haven't been checked against measurements, and an error of 0.1 eV in a barrier changes a rate 49-fold at 25 °C and 5.6-fold at 400 °C.", "hopping on the terrace": {"prefactor": "2.2e12, 2.2e12, 2.2e12, 2.2e12 (from vibrations of 2.5, 2.6 and 4.9 THz at the site, and 2.9 and 4.9 THz across the saddle)", "r²SCAN+rVV10": "7.1e6, 9.0e7, 1.6e9, 8.1e9", "PBEsol": "5.8e6, 7.7e7, 1.5e9, 7.4e9", "RPBE": "8.9e6, 1.1e8, 1.9e9, 9.0e9", "fastest_over_slowest": "1.5, 1.4, 1.3, 1.2"}, "hopping along the step's foot": {"prefactor": "2.0e12, 2.0e12, 2.0e12, 2.0e12 (from vibrations of 2.1, 3.1 and 4.6 THz at the site, and 3.6 and 4.3 THz across the saddle)", "r²SCAN+rVV10": "4.4e-3, 3.8e0, 8.7e3, 6.3e5", "PBEsol": "5.5e-3, 4.6e0, 1.0e4, 7.0e5", "RPBE": "6.3e-1, 2.1e2, 1.5e5, 5.8e6", "fastest_over_slowest": "1.5e2, 54, 17, 9.1"}, "descending by a hop": {"prefactor": "1.5e12, 1.6e12, 1.6e12, 1.6e12 (from vibrations of 2.1, 2.7 and 5.1 THz at the site, and 3.5 and 5.2 THz across the saddle)", "r²SCAN+rVV10": "8.9e-7, 4.1e-3, 6.3e1, 1.3e4", "PBEsol": "1.9e-7, 1.2e-3, 2.6e1, 6.5e3", "RPBE": "1.3e-4, 2.2e-1, 1.0e3, 1.2e5", "fastest_over_slowest": "6.7e2, 1.8e2, 41, 18"}, "descending by exchange": {"prefactor": "2.2e12, 2.2e12, 2.2e12, 2.2e12 (assumed to be that for hopping on the terrace, so these rates may be tenfold off or more)", "r²SCAN+rVV10": "1.2e4, 5.5e5, 4.3e7, 4.8e8", "PBEsol": "4.2e3, 2.4e5, 2.4e7, 3.0e8", "RPBE": "2.4e3, 1.5e5, 1.7e7, 2.4e8", "fastest_over_slowest": "4.9, 3.6, 2.5, 2"}}, "sites_and_saddles_in_r²SCAN+rVV10": {"terrace site": {"nearest_neighbours_A": "2 Ir at 2.45, 1 Ir at 2.47", "distance_beyond_the_edge's_row_A": -3.85, "height_over_the_edge's_row_A": 1.89, "most_displaced_atom_of_the_slab": "Ir, by 0.16 Å", "adatom's_Bader_charge_e": -0.06, "adatom's_Hirshfeld_moment_muB": 1.14, "cell's_moment_muB": 3.12, "change_in_the_work_function_eV": -0.33, "atoms_around_the_adatom_A": "Ir 0.00 0.00 0.00; Ir -1.46 -0.45 -1.91; Ir 1.46 -0.48 -1.91; Ir 0.00 1.97 -1.49; Ir 0.00 -2.73 -2.37; Ir 2.69 1.86 -1.57; Ir -2.78 1.84 -1.57; Ir -0.01 0.74 -3.96"}, "saddle on the terrace": {"energy_over_the_terrace_site_eV": 0.325, "nearest_neighbours_A": "2 Ir at 2.41", "distance_beyond_the_edge's_row_A": -3.44, "height_over_the_edge's_row_A": 1.97, "most_displaced_atom_of_the_slab": "Ir, by 0.16 Å", "adatom's_Bader_charge_e": -0.06, "adatom's_Hirshfeld_moment_muB": 1.3, "cell's_moment_muB": 2.4, "change_in_the_work_function_eV": -0.35, "adatom's_rough_share_of_the_motion_along_the_path": 0.92, "atoms_around_the_adatom_A": "Ir 0.00 0.00 0.00; Ir -0.75 -0.88 -2.11; Ir 0.73 1.60 -1.66; Ir -2.05 1.42 -1.66; Ir 2.03 -0.80 -2.05; Ir 0.69 -3.12 -2.52; Ir 3.38 1.47 -1.72; Sb -0.66 3.91 -1.04; Ir -3.42 -0.81 -2.11; Ir 0.68 0.36 -4.12"}, "site at the brink": {"energy_over_the_terrace_site_eV": 0.044, "nearest_neighbours_A": "2 Ir at 2.45, 1 Ir at 2.54", "distance_beyond_the_edge's_row_A": -1.69, "height_over_the_edge's_row_A": 1.99, "most_displaced_atom_of_the_slab": "Sb, by 0.11 Å", "adatom's_Bader_charge_e": -0.11, "adatom's_Hirshfeld_moment_muB": 0.58, "cell's_moment_muB": 0.51, "change_in_the_work_function_eV": -0.37, "atoms_around_the_adatom_A": "Ir 0.00 0.00 0.00; Ir -1.41 -0.29 -1.99; Ir 1.41 -0.29 -1.99; Ir 0.00 1.96 -1.63; Ir 0.00 -2.54 -2.44; Sb -2.75 2.18 -1.40; Sb 2.75 2.18 -1.40; Ir 0.00 0.97 -4.05"}, "saddle of the descent by a hop": {"energy_over_the_terrace_site_eV": 1.123, "nearest_neighbours_A": "1 Ir at 2.33, 1 Sb at 2.45", "distance_beyond_the_edge's_row_A": 0.79, "height_over_the_edge's_row_A": 1.84, "most_displaced_atom_of_the_slab": "Sb, by 0.30 Å", "adatom's_Bader_charge_e": -0.31, "adatom's_Hirshfeld_moment_muB": 0.0, "change_in_the_work_function_eV": -0.24, "adatom's_rough_share_of_the_motion_along_the_path": 0.97, "atoms_around_the_adatom_A": "Ir 0.00 0.00 0.00; Ir 1.23 -0.44 -1.93; Sb -1.78 -0.37 -1.64; Ir -0.09 -2.72 -2.33; Ir -0.10 0.85 -3.86; Sb 3.88 -0.36 -1.60"}, "saddle of the descent by exchange": {"energy_over_the_terrace_site_eV": 0.533, "nearest_neighbours_A": "1 Ir at 2.41, 2 Ir at 2.42", "distance_beyond_the_edge's_row_A": -1.11, "height_over_the_edge's_row_A": 1.56, "most_displaced_atom_of_the_slab": "Ir, by 0.72 Å", "adatom's_Bader_charge_e": -0.12, "adatom's_Hirshfeld_moment_muB": 0.71, "cell's_moment_muB": 1.38, "change_in_the_work_function_eV": -0.15, "adatom's_rough_share_of_the_motion_along_the_path": 0.42, "atoms_around_the_adatom_A": "Ir 0.00 0.00 0.00; Ir 0.00 2.07 -1.23; Ir 1.46 -0.98 -1.66; Ir -1.46 -0.98 -1.66; Sb 2.73 1.51 -1.09; Sb -2.74 1.51 -1.09; Ir 0.00 0.32 -3.63; Ir 0.00 -3.20 -2.12"}, "site at the step's foot": {"nearest_neighbours_A": "1 Ir at 2.51, 1 Ir at 2.54, 1 Ir at 2.55, 1 Ir at 2.71, 1 Sb at 2.78", "distance_beyond_the_edge's_row_A": 2.34, "height_over_the_edge's_row_A": -0.07, "most_displaced_atom_of_the_slab": "Sb, by 0.23 Å", "adatom's_Bader_charge_e": -0.16, "adatom's_Hirshfeld_moment_muB": 0.14, "cell's_moment_muB": 1.29, "change_in_the_work_function_eV": -0.08, "atoms_around_the_adatom_A": "Ir 0.00 0.00 0.00; Ir 1.09 -2.24 -0.34; Ir 1.21 1.31 -1.82; Ir -0.16 -1.02 -2.33; Ir -1.53 1.26 -1.85; Sb -1.73 -2.17 0.05; Ir 2.58 -1.02 -2.25; Ir -2.89 -1.03 -2.23; Ir -0.17 3.60 -1.49"}, "saddle along the step's foot": {"energy_over_the_terrace_site_eV": -0.088, "nearest_neighbours_A": "1 Ir at 2.39, 1 Ir at 2.43", "distance_beyond_the_edge's_row_A": 2.4, "height_over_the_edge's_row_A": 0.02, "most_displaced_atom_of_the_slab": "Sb, by 0.06 Å", "adatom's_Bader_charge_e": -0.05, "adatom's_Hirshfeld_moment_muB": 1.18, "cell's_moment_muB": 1.87, "change_in_the_work_function_eV": -0.09, "adatom's_rough_share_of_the_motion_along_the_path": 0.95, "atoms_around_the_adatom_A": "Ir 0.00 0.00 0.00; Ir 0.00 1.31 -2.01; Ir 0.00 -2.40 -0.40; Ir -1.37 -1.06 -2.31; Ir 1.37 -1.06 -2.31; Sb -2.75 -2.33 -0.11; Sb 2.75 -2.33 -0.11; Ir -2.73 1.25 -2.02; Ir 2.73 1.25 -2.02; Ir -1.36 3.54 -1.61; Ir 1.36 3.54 -1.61"}, "rearranged structure": {"energy_over_the_terrace_site_eV": -2.654, "nearest_neighbours_A": "1 Ir at 2.61, 1 Ir at 2.62, 2 Ir at 2.65, 1 Ir at 2.67, 1 Ir at 2.69, 1 Ir at 2.72, 1 Sb at 2.78", "distance_beyond_the_edge's_row_A": -0.0, "height_over_the_edge's_row_A": -0.0, "most_displaced_atom_of_the_slab": "Sb, by 2.67 Å, with its neighbours 1 Ir at 2.72, 2 Ir at 2.75, 1 Ir at 2.76, 1 Ir at 2.78 Å", "adatom's_Bader_charge_e": -0.16, "adatom's_Hirshfeld_moment_muB": 0.0, "change_in_the_work_function_eV": 0.01, "atoms_around_the_adatom_A": "Ir 0.00 0.00 0.00; Ir 0.02 -1.06 -2.38; Ir -2.62 0.00 0.01; Ir 1.38 -2.23 -0.37; Ir -1.34 -2.26 -0.37; Ir -1.36 1.32 -1.87; Ir 2.69 0.00 0.03; Ir 1.39 1.27 -1.96; Sb 1.37 2.37 0.52; Ir -2.70 -1.05 -2.37; Ir 2.75 -1.04 -2.36; Ir 0.00 3.60 -1.52"}}, "clean_surface": {"work_function_eV": {"r²SCAN+rVV10": 5.18, "PBEsol": 5.14, "RPBE": 4.9}}, "free_atom": {"moment_muB": {"r²SCAN+rVV10": 3.0, "PBEsol": 3.0, "RPBE": 3.0}}, "notes_on_the_results": {"doubts": ["The search in r²SCAN+rVV10 and RPBE ended with a site or path that DFT hadn't converged and that might change a barrier.", "The search met a structure in which the atom has gone beneath the surface, or displaced or reacted with its atoms, and which is 1.70 eV lower in r²SCAN+rVV10 and 1.52 eV lower in RPBE. So any barriers are those of a metastable adatom, and the barrier to that structure, which wasn't calculated, may be lower."]}, "run_times": ["r²SCAN+rVV10 relaxation of a bulk metal in the DFT code (1 atoms): 12 s on 8 vCPUs (AMD EPYC).", "r²SCAN+rVV10 relaxation of a clean slab (96 atoms): 2,241 s on 16 vCPUs (AMD EPYC).", "search for sites and paths on the learned potential PET-MAD-S v1.6.0 (97 atoms): 1,215 s on 8 vCPUs (AMD EPYC).", "r²SCAN+rVV10 single points that steer the search in the DFT code, 12 runs (97 atoms): 480 to 1,677 s each on 16 vCPUs (AMD EPYC, Intel Xeon).", "search for sites and paths on the learned potential PET-OMAD-S v1.0.0, corrected to the DFT points so far, 8 runs (97 atoms): 213 to 627 s each on 8 vCPUs (AMD EPYC, Intel Xeon).", "r²SCAN+rVV10 points that settle a minimum, and its search for lower states, in the DFT code, 3 runs (97 atoms): 1,610 to 3,648 s each on 16 vCPUs (AMD EPYC, Intel Xeon).", "r²SCAN+rVV10 points that settle a saddle, and its search for lower states, in the DFT code, 6 runs (97 atoms): 90 to 507 s each on one H100.", "r²SCAN+rVV10 points that settle a minimum, and its search for lower states, in the DFT code (97 atoms): 98 s on one H100.", "r²SCAN+rVV10 single point of a clean slab, with the search for lower states, in the DFT code (96 atoms): 4,521 s on 16 vCPUs (Intel Xeon).", "r²SCAN+rVV10 states of a free atom in the DFT code (1 atoms): 242 s on 8 vCPUs (AMD EPYC).", "r²SCAN+rVV10 single points for the adatom's vibrations in the DFT code, 3 runs (97 atoms): 2,757 to 4,645 s each on 16 vCPUs (Intel Xeon, Intel Xeon 6975P-C).", "r²SCAN+rVV10 single points for the adatom's vibrations in the DFT code, 3 runs (97 atoms): 34 to 87 s each on one H100.", "PBEsol relaxation of a bulk metal in the DFT code (1 atoms): 8 s on 8 vCPUs (AMD EPYC).", "PBEsol relaxation of a clean slab, 2 runs (96 atoms): 64 to 493 s each on 16 vCPUs (AMD EPYC).", "PBEsol single point of a clean slab, with the search for lower states, in the DFT code (96 atoms): 440 s on 16 vCPUs (AMD EPYC).", "PBEsol states of a free atom in the DFT code (1 atoms): 30 s on 8 vCPUs (AMD EPYC).", "PBEsol points that settle a minimum, and its search for lower states, in the DFT code, 3 runs (97 atoms): 511 to 1,837 s each on 16 vCPUs (AMD EPYC).", "PBEsol points that settle a saddle, and its search for lower states, in the DFT code, 5 runs (97 atoms): 45 to 101 s each on one H100.", "RPBE relaxation of a bulk metal in the DFT code (1 atoms): 9 s on 8 vCPUs (AMD EPYC).", "RPBE relaxation of a clean slab, 2 runs (96 atoms): 254 to 558 s each on 16 vCPUs (AMD EPYC, Intel Xeon).", "RPBE single point of a clean slab, with the search for lower states, in the DFT code (96 atoms): 1,167 s on 16 vCPUs (Intel Xeon).", "RPBE states of a free atom in the DFT code (1 atoms): 49 s on 8 vCPUs (AMD EPYC).", "RPBE points that settle a minimum, and its search for lower states, in the DFT code, 3 runs (97 atoms): 477 to 1,353 s each on 16 vCPUs (AMD EPYC, AMD EPYC 9755, Intel Xeon 6975P-C).", "RPBE points that settle a saddle, and its search for lower states, in the DFT code, 9 runs (97 atoms): 48 to 199 s each on one H100.", "RPBE single points that steer the search in the DFT code, 5 runs (97 atoms): 16 to 24 s each on one H100.", "RPBE points that settle a minimum, and its search for lower states, in the DFT code (97 atoms): 45 s on one H100.", "search for sites and paths on the learned potential PET-OMAD-S v1.0.0, corrected to the DFT points so far, 2 runs (97 atoms): 190 to 261 s each on 16 vCPUs (AMD EPYC)."]}